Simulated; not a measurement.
{"formula": "ZrPdPb", "space_group": "F-43m", "property": "phonon spectrum", "method": {"name": "harmonic phonons by finite displacements in r²SCAN", "program": "The DFT code for the forces and phonopy 4.13 for the interpolation, with our own scripts for the force constants and sums", "known_error": "In our tests of r²SCAN on insulators without moments, the highest optical frequency at Γ, without any longitudinal shift, was typically 1.3% from the measured one (91 crystals) and the entropy at 298 K 1.2% (62), with nine in ten within about 6 and 4%, but one soft polar mode was 30% too low."}, "notes": ["The force constants are from frozen waves at 8 distinct wavevectors, on a superlattice that is at least 18 Å across.", "The LO–TO splitting is from Born charges and ε∞ found by perturbation theory with r²SCAN.", "The optical frequencies at Γ are without the shift of the longitudinal modes.", "The sums over the modes are given whether or not the crystal survives to each temperature, and leave out anharmonicity and thermal expansion.", "An instability between the calculated wavevectors could be missed, as could a weak one to a uniform strain.", "The Debye temperature is that of a Debye spectrum with the same mean frequency, and can lie far from the usual one, which rests on the sound waves.", "The dispersion's lines are in the reciprocal axes of the conventional cell, and run from Γ up to the wave that doubles the primitive cell. A point with * is interpolated, which is least sure for the lowest branches, and can make a real mode imaginary. At ζ = 0 the longitudinal modes have their shift for that direction.", "The vibrations are calculated without spin–orbit coupling, which can shift them with such heavy atoms.", "The remaining notes are on the crystal's structure and ground state.", "Without spin–orbit coupling, the gap in r²SCAN of a compound of Pb, Bi or Po can be far wider than the real one, as it is in PbTe and Bi₂Te₃."], "structure": {"cell": {"a": 6.439}, "sites": [["Zr", "4a", 0, 0, 0], ["Pd", "4c", 0.25, 0.25, 0.25], ["Pb", "4b", 0.5, 0.5, 0.5]], "relaxed_in": "r²SCAN", "starting_structure": "a calculated one, made by putting other elements into a structure from the Materials Project or the Crystallography Open Database and relaxing it with the learned potential PET-OMat"}, "values": {"has_imaginary_modes": false, "highest_frequency_cm-1": 201, "optical_frequencies_at_gamma_cm-1": [146, 146, 146, 184, 184, 184], "highest_longitudinal_frequency_at_gamma_cm-1": 201, "frequencies_at_zone_boundary_cm-1": {"L": [72, 72, 103, 134, 134, 165, 181, 181, 191], "X": [77, 77, 89, 136, 136, 164, 182, 188, 188]}, "dispersion_cm-1": {"(ζ, 0, 0)": {"ζ = 0": [0, 0, 0, 146, 146, 146, 184, 184, 201], "ζ = 1/4*": [29, 29, 53, 140, 146, 146, 185, 185, 200], "ζ = 1/2": [54, 54, 96, 128, 144, 144, 186, 186, 196], "ζ = 3/4*": [71, 71, 96, 139, 139, 146, 187, 187, 189], "ζ = 1": [77, 77, 89, 136, 136, 164, 182, 188, 188]}, "(ζ, ζ, 0)": {"ζ = 0": [0, 0, 0, 146, 146, 146, 184, 184, 201], "ζ = 1/4*": [38, 41, 73, 141, 142, 148, 181, 184, 201], "ζ = 1/2": [70, 70, 100, 131, 140, 160, 178, 181, 195], "ζ = 3/4*": [80, 81, 90, 131, 141, 164, 182, 184, 187], "ζ = 1": [77, 77, 89, 136, 136, 164, 182, 188, 188]}, "(ζ, ζ, ζ)": {"ζ = 0": [0, 0, 0, 146, 146, 146, 184, 184, 201], "ζ = 1/8*": [24, 24, 48, 145, 145, 145, 183, 183, 201], "ζ = 1/4": [47, 47, 85, 142, 142, 145, 182, 182, 201], "ζ = 3/8*": [65, 65, 101, 137, 137, 155, 181, 181, 196], "ζ = 1/2": [72, 72, 103, 134, 134, 165, 181, 181, 191]}}, "density_of_states": {"bin_width_cm-1": 20, "percent_of_modes": [0, 1, 4, 17, 10, 2, 15, 12, 11, 27, 1]}, "mean_frequency_cm-1": 135, "mean_frequency_by_element_cm-1": {"Zr": 158, "Pd": 147, "Pb": 101}, "debye_temperature_of_the_mean_frequency_K": 260, "widest_gap_cm-1": 25, "branch_groups": [{"branches": 3, "range_cm-1": [0, 103], "kinetic_energy_percent": {"Pb": 72, "Pd": 19}}, {"branches": 6, "range_cm-1": [128, 201], "kinetic_energy_percent": {"Zr": 46, "Pd": 41, "Pb": 14}}], "zero_point_energy_meV_per_atom": 25.2, "vibrational_free_energy_meV_per_atom": {"50 K": 24, "100 K": 20, "200 K": -3, "298 K": -37, "600 K": -185, "1000 K": -442}, "vibrational_entropy_J_per_K_mol_atoms": {"50 K": 4.5, "100 K": 14.1, "200 K": 28.5, "298 K": 37.9, "600 K": 55.0, "1000 K": 67.7}, "isochoric_heat_capacity_J_per_K_mol_atoms": {"50 K": 9.1, "100 K": 18.1, "200 K": 22.9, "298 K": 24.0, "600 K": 24.7, "1000 K": 24.9}, "isochoric_specific_heat_at_298_K_J_per_g_K": 0.178, "mean_on_site_force_constant_N_per_m": {"Zr": 141, "Pd": 146, "Pb": 145}, "rms_displacement_along_one_axis_at_298_K_Å": {"Zr": 0.072, "Pd": 0.075, "Pb": 0.075}, "rms_displacement_along_one_axis_at_0_K_Å": {"Zr": 0.036, "Pd": 0.035, "Pb": 0.031}}, "ground_state": {"method": "r²SCAN", "program": "dft", "energy_above_hull_meV_per_atom": 0, "magnetic_order": "none"}, "notes_on_the_results": {"notes": ["The zone's boundary is listed only where a wave doubles the cell. The softest mode there has 61% of its kinetic energy on Pb and 31% on Pd, and moves the atoms mostly across the wavevector."]}, "run_times": {"this_property": ["r²SCAN single point, 3 runs (3 atoms, 1,024 k-points): 12 to 43 s each on 4 vCPUs (Intel Xeon), summing to 94 s.", "r²SCAN single point, 21 runs: from 18 s to 76 s (both of those: 12 atoms, 256 k-points) on 16 vCPUs, summing to 15 min.", "r²SCAN DFPT permittivity and Born charges with their ground state (3 atoms, 7×7×7 k-mesh, further k-points of its own for the field's response): 24 s on 4 vCPUs (Intel Xeon).", "phonopy, phonon spectrum and thermal properties from given force constants (3 atoms): 2 s on 4 vCPUs (Intel Xeon).", "phonopy, phonon density of states from given force constants (3 atoms): 1 s on 4 vCPUs (Intel Xeon).", "phonopy, phonon dispersion from given force constants (3 atoms): 1 s on 4 vCPUs (Intel Xeon).", "Together these used 4.0 vCPU-hours."]}}